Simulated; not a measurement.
{"formula": "La3Ag2Sn4", "space_group": "C2/m", "property": "plasma frequency and Fermi velocity", "method": {"name": "r²SCAN", "program": "The DFT code and BoltzTraP2 26.3.1", "known_error": "In our tests on 28 metals, its plasma frequencies missed the measured ones by 13% in the median and were mostly too high, most of all in the magnets Fe and FeSn, at 1.7 and 2.6 times the measured."}, "notes": ["BoltzTraP2 interpolated the bands from 1690 irreducible k-points. The sums over the Fermi surface are at 300 K, without spin–orbit coupling. The plasma frequency is Drude's, unscreened. All electrons are taken to have one mean free path λ, which isn't calculated. Correlations that make electrons heavier are left out."], "values": {"plasma_frequency_eV": 2.62, "rms_fermi_velocity_1e5_m_per_s": 4.56, "resistivity_times_mean_free_path_1e-16_ohm_m2": 34.4, "lowest_plasma_frequency_eV": 2.16, "highest_plasma_frequency_eV": 2.88, "resistivity_times_mean_free_path_along_best_axis_1e-16_ohm_m2": 28.4, "resistivity_times_mean_free_path_along_worst_axis_1e-16_ohm_m2": 45.9}, "structure": {"cell": {"a": 11.766, "b": 4.805, "c": 9.213, "beta": 107.46}, "sites": [["La", "2a", 0, 0, 0], ["La", "4i", 0.363, 0, 0.3135], ["Ag", "4i", 0.3231, 0, 0.6498], ["Sn", "4i", 0.0757, 0, 0.3964], ["Sn", "4i", 0.2937, 0, 0.9384]], "relaxed_in": "r²SCAN", "starting_structure": "a calculated one from the Alexandria database"}, "ground_state": {"method": "r²SCAN", "program": "dft", "energy_above_hull_meV_per_atom": 22, "magnetic_order": "none"}, "notes_on_the_results": {"notes": ["The plasma frequency is 2.88 eV at 3° from a, 2.77 along b and 2.16 at 3° from the normal to the ab plane, with a root mean square of 2.62. On their own k-mesh, these sums have 0.35 states per eV and atom at the Fermi level.", "The resistivity times λ is 28.4 × 10⁻¹⁶ Ω m² at 4° from a, 33.1 along b and 45.9 at 4° from the normal to the ab plane, with a harmonic mean of 34.4."]}, "run_times": {"this_property": ["r²SCAN single point with band energies, 7 runs (9 atoms, 192 k-points): from 14 s (bands at 104 k-points) to 57 s (bands at 1,690 k-points) on 16 vCPUs (AMD EPYC), summing to 3.5 min.", "BoltzTraP2, band interpolation and Boltzmann transport, 4 runs (9 atoms, 6 bands): from 3 s (104 irreducible k-points) to 13 s (1,690 irreducible k-points) on 4 vCPUs (AMD EPYC), summing to 23 s.", "Together these used 57 vCPU-minutes."]}}